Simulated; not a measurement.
{"property": "binding energies and charge levels of a defect pair", "host": "crystalline InGaZnO₄, with Ga and Zn ordered in rows", "formula": "InGaZnO4", "space_group": "P2/m", "defect": "F on a site of O next to Li on a site of Zn", "symbol": "F_O–Li_Zn", "method": "The defects' values and the gaps are calculated by DFT, and not measured. The main ones are the hybrid HSE06's, with PBE0's and r²SCAN's beside them where those were obtained. The program is the DFT code, a plane-wave PAW code, at 420 eV, with one mean-value k-point in each supercell. In every functional the cell is held at r²SCAN's lattice, and the host's sites and the distances between them are r²SCAN's. At each charge r²SCAN relaxed many starts in the small cell (sites, bonds made or broken, spins and random moves), and the best of those in the main cell. HSE06 then relaxed the best few at the charges that might be stable, with further starts where a carrier might settle on one atom. PBE0, whose gap is wider, relaxed HSE06's lowest states again. Charged cells have Kumagai and Oba's correction (Phys. Rev. B 89, 195205), by our own code, with the static permittivity. Band edges are the perfect crystal's in the same functional, a hybrid's from a coarse mesh plus r²SCAN's change to a fine one, and they aren't shifted to the measured gap. As a check of the size, r²SCAN's lowest structures were relaxed again in the large cell. There is no spin–orbit coupling, dispersion term or vibrational energy. Each run's spin is collinear and fixed. Open shells with no net spin were tried only on dangling bonds in a covalent crystal, or where some moments had turned over by themselves. Holes on separate anions were mostly tried only with parallel spins, so their net spin is undecided.", "known_error": "Against 60 measured levels of pairs, most of them in Si and none a deep one in an oxide, this method's HSE06 missed by 0.09 eV on average and by at most 0.42, so close levels or spins may be in the wrong order, and 14 of the 60 came out metastable or at or beyond a band's edge. Against 18 measured binding energies HSE06 missed by 0.21 eV on average and by at most 0.74, nearly always binding too strongly. Other functionals' values weren't checked against measurements. Levels in wide-gap oxides and nitrides are probably less sure, since they move with the share of exact exchange. The large cell moved about 95% of r²SCAN's levels and bindings by 0.09 eV or less, though it tends to move a layered host's further. Searching 61 defects again, with three times the random moves, found a lower state in HSE06 for 5 of them, by 0.2 to 0.5 eV, and at 7 of 183 stable charges.", "definitions": "The two parts are nearest neighbours of their kinds of site, and an interstitial lies beside its partner or on an atom beside it. A binding energy is the separate parts' energy less the pair's, so it's positive where they attract. At a fixed charge the parts share it in the cheapest way that their counted states allow, which may leave a hole (h⁺) or an electron (e⁻) to the crystal. At a given Fermi level each has its own stable charge, and electrons come and go at that level. A neutral defect is the lowest of its neutral state and its charged ones with their carriers given to the crystal, at the band's edge or self-trapped. Each charge has the lowest sites, shape and spin that were found for it, so a level may join states on unlike sites. Levels are thermodynamic. Stable charges, structures and unlabelled values are HSE06's. A level at or just beyond an edge is of a localised state, and may lie inside the real gap, above all where HSE06's is too narrow. Another functional's values are for the same charges, from its own valence band, and may lie outside its own gap. They're left out where no such state was obtained in it, or its lowest isn't counted. A state isn't counted if a carrier has over 30% of its weight spread on the far half of the atoms, so shallow, hydrogen-like levels are missing, and such a donor or acceptor shows as charged across the gap. Nor is one in which the host breaks down at an extreme charge, by joining its anions with more holes than the parts bring or by further atoms leaving their sites, though most that have a milder charge's shape do count, as do most pairs with v_O at +2. Such states weren't searched in full. A state's energy is its cell's less the perfect cell's, with its electrons exchanged at the valence band's top and no reservoir for its atoms. Its nearest atoms are in Å from its middle. An atom's moment is the spin in its share of the cell, which can be a neighbour's dangling bond's. A small v is a vacancy.", "notes_with_values_in_HSE06_unless_they_name_another_method": [], "band_gap_eV": {"HSE06": 2.98, "PBE0": 3.68, "r2SCAN": 1.78}, "binding_energies": {"at_fixed_charge": [{"reaction": "F_O(+1) + Li_Zn(+1) → F_O–Li_Zn(+2)", "binding_eV": {"HSE06": 0.1, "PBE0": 0.1}}, {"reaction": "F_O(+1) + Li_Zn(0) → F_O–Li_Zn(+1)", "binding_eV": {"HSE06": 0.24, "PBE0": 0.24}}, {"reaction": "F_O(+1) + Li_Zn(-1) → F_O–Li_Zn(0)", "binding_eV": {"HSE06": 0.67, "PBE0": 0.67, "r2SCAN": 0.67, "r2SCAN_in_the_large_cell": 0.68}}], "by_fermi_level_in_HSE06": [{"fermi_level": "the valence band's top", "reaction": "F_O(+1) + Li_Zn(+1) → F_O–Li_Zn(+2)", "binding_eV": {"HSE06": 0.1}}, {"fermi_level": "mid-gap", "reaction": "F_O(+1) + Li_Zn(-1) → F_O–Li_Zn(0)", "binding_eV": {"HSE06": 0.67}}, {"fermi_level": "the conduction band's bottom", "reaction": "F_O(+1) + Li_Zn(-1) → F_O–Li_Zn(0)", "binding_eV": {"HSE06": 0.67}}], "between_neutral_defects_in_HSE06": {"binding_eV": {"HSE06": 3.05}, "with_their_carriers_in_the_crystal": ["F_O(+1)"]}, "further_apart_in_r2SCAN": {"charge": 0, "about": "Some pairings beyond nearest neighbours, on the nearest pair's kinds of site, each relaxed once at its spin, with no search. A negative energy means that it's bound more strongly.", "pairings": [{"sites_apart_Å": 3.85, "energy_above_the_nearest_pair_eV": {"r2SCAN": 0.41}}, {"sites_apart_Å": 4.44, "energy_above_the_nearest_pair_eV": {"r2SCAN": 0.35}}, {"sites_apart_Å": 4.95, "energy_above_the_nearest_pair_eV": {"r2SCAN": 0.32}}]}}, "stable_charges_in_HSE06": [2, 1, 0], "charge_transition_levels": [{"transition": "(+2/+1)", "above_valence_band_eV": {"HSE06": 0.05, "PBE0": 0.43}, "below_conduction_band_in_HSE06_eV": 2.93}, {"transition": "(+1/0)", "above_valence_band_eV": {"HSE06": 0.17, "PBE0": 0.55}, "below_conduction_band_in_HSE06_eV": 2.81}], "parts_alone": {"F_O": {"stable_charges_in_HSE06": [1], "charge_transition_levels": []}, "Li_Zn": {"stable_charges_in_HSE06": [1, 0, -1], "charge_transition_levels": [{"transition": "(+1/0)", "above_valence_band_eV": {"HSE06": 0.19, "PBE0": 0.57}, "below_conduction_band_in_HSE06_eV": 2.79}, {"transition": "(0/-1)", "above_valence_band_eV": {"HSE06": 0.6, "PBE0": 0.98, "r2SCAN": 0.1}, "below_conduction_band_in_HSE06_eV": 2.39}]}}, "states": [{"method": "HSE06", "charge": 2, "stable_for_fermi_levels_eV": [0.0, 0.05], "net_spin_μB": 2, "structure": "One F lies on a 4-fold site of O, with 1 Li at 2.04 Å, 3 In at 2.29 to 2.33 Å and 5 O at 2.79 to 2.86 Å. One Li lies on a 5-fold site of Zn, with 4 O at 1.87 to 2.11 Å and 1 F at 2.04 Å. Those two atoms are 2.04 Å apart. Its largest moments, in μB, are 0.85 on O and 0.81 on O.", "energy_eV": {"HSE06": 2871.299}, "of_which_Kumagai_Oba_correction_eV": 0.353, "nearest_atoms": ["F -0.03 -0.06 -1.02", "Li 0.03 0.06 1.02", "O 0.09 1.91 1.27", "O 1.73 -0.92 0.96", "O -1.73 -1.05 1.02", "O 0.13 -0.06 3.12", "In -1.70 -1.02 -2.24", "In 0.02 1.96 -2.18", "In 1.73 -1.02 -2.21", "O 1.64 0.91 -3.07", "O -1.60 0.90 -3.20", "O 0.01 -1.90 -3.20", "Ga 0.07 1.88 3.34"], "next_state_found": {"method": "HSE06", "higher_by_eV": {"HSE06": 0.29}, "net_spin_μB": 2, "structure": "One F lies on a 4-fold site of O, with 1 Li at 2.06 Å, 3 In at 2.29 to 2.32 Å and 4 O at 2.80 to 2.86 Å. One Li lies on a 5-fold site of Zn, with 4 O at 1.91 to 2.13 Å and 1 F at 2.06 Å. Those two atoms are 2.06 Å apart. Its largest moments, in μB, are 0.81 on O and 0.73 on O."}}, {"method": "HSE06", "charge": 1, "stable_for_fermi_levels_eV": [0.05, 0.17], "net_spin_μB": 1, "structure": "One F lies on a 4-fold site of O, with 1 Li at 2.08 Å, 3 In at 2.28 to 2.32 Å and 4 O at 2.81 to 2.86 Å. One Li lies on a 5-fold site of Zn, with 4 O at 1.90 to 2.14 Å and 1 F at 2.08 Å. Those two atoms are 2.08 Å apart. Its largest moments, in μB, are 0.81 on O.", "energy_eV": {"HSE06": 2871.347}, "of_which_Kumagai_Oba_correction_eV": 0.047, "nearest_atoms": ["F -0.08 -0.04 -1.03", "Li 0.08 0.04 1.03", "O 1.69 -0.93 1.25", "O 0.06 1.93 1.25", "O -1.77 -1.03 1.01", "O 0.03 0.02 3.17", "In -1.74 -1.01 -2.26", "In 1.70 -1.00 -2.18", "In -0.02 1.97 -2.19", "O 1.60 0.92 -3.08", "O -0.03 -1.88 -3.22", "O -1.64 0.91 -3.23", "Ga 0.02 1.91 3.33", "Ga 1.66 -0.94 3.33"], "next_state_found": {"method": "HSE06", "higher_by_eV": {"HSE06": 0.06}, "net_spin_μB": 1, "structure": "One F lies on a 4-fold site of O, with 1 Li at 1.90 Å, 3 In at 2.29 to 2.31 Å and 4 O at 2.79 to 2.95 Å. One Li lies on a 5-fold site of Zn, with 1 F at 1.90 Å and 4 O at 1.95 to 2.47 Å. Those two atoms are 1.90 Å apart. Its largest moments, in μB, are 0.78 on O."}}, {"method": "HSE06", "charge": 0, "stable_for_fermi_levels_eV": [0.17, 2.98], "net_spin_μB": 0, "structure": "One F lies on a 4-fold site of O, with 1 Li at 2.11 Å, 3 In at 2.27 to 2.29 Å and 4 O at 2.79 to 2.92 Å. One Li lies on a 5-fold site of Zn, with 4 O at 1.94 to 2.18 Å and 1 F at 2.11 Å. Those two atoms are 2.11 Å apart.", "energy_eV": {"HSE06": 2871.519}, "of_which_Kumagai_Oba_correction_eV": 0, "nearest_atoms": ["F -0.02 -0.01 -1.05", "Li 0.02 0.01 1.05", "O 1.72 -0.91 1.26", "O 0.08 1.94 1.26", "O -1.70 -0.98 1.12", "O 0.09 0.05 3.23", "In -1.72 -0.99 -2.20", "In 1.72 -0.98 -2.18", "In 0.01 1.99 -2.19", "O 1.63 0.94 -3.08", "O 0.00 -1.85 -3.22", "O -1.61 0.92 -3.22", "Ga 0.06 1.93 3.33", "Ga 1.70 -0.91 3.34", "Zn -1.62 -0.93 3.40"]}], "search": {"charges_tried": [-2, -1, 0, 1, 2], "r2SCAN_relaxations_in_the_small_cell": 252, "r2SCAN_relaxations_in_the_main_cell": 13, "HSE06_relaxations": 10}, "host_crystal": {"lattice": "relaxed in r²SCAN", "primitive_cell_Å": ["6.6339 0.0247 0.0277", "-1.6478 2.8541 0.0000", "1.6985 0.9806 8.6079"], "atoms_Å": ["Ga 1.6543 2.8578 0.0470", "In 1.6927 2.8800 5.5759", "Ga 0.0327 1.9216 2.4968", "O 1.6350 2.8467 2.2002", "O 0.0520 1.9327 0.3436", "O 6.6606 1.9428 4.4664", "O 5.0066 0.9878 6.7130", "Zn 1.6929 0.9774 8.5639", "In 5.0097 2.8923 5.5897", "Zn 3.3403 1.9285 2.5878", "O 5.0529 2.9173 2.3209", "O 3.2680 1.8868 0.2505", "O 3.3670 1.9440 4.5695", "O 1.6662 0.9620 6.5822"], "static_permittivity_in_r2SCAN_xx_yy_zz": [9.2, 9.1, 17.2], "supercells": {"small": {"atoms": 84, "nearest_image_Å": 9.9}, "main": {"atoms": 168, "nearest_image_Å": 13.2, "matrix": [[-2, -3, 1], [0, 3, -1], [-1, -3, -1]], "k_point": [0.147, 0.187, -0.292]}, "large": {"atoms": 336, "nearest_image_Å": 17.3}}}, "run_times": ["search of many r²SCAN relaxations, four at a time, in the small cell, 8 runs (84 atoms): 358 to 1,520 s each on 16 vCPUs (AMD EPYC).", "r²SCAN relaxation, in the main cell, 17 runs: 86 to 318 s each on 8 vCPUs (AMD EPYC).", "HSE06 band edges, in the primitive cell (14 atoms): 20 s on 32 vCPUs (AMD EPYC).", "r²SCAN band edges, in the primitive cell, 2 runs (14 atoms): 8 to 75 s each on 32 vCPUs (AMD EPYC).", "HSE06 relaxation, in the main cell, 11 runs: 7 to 35 s each on one H100.", "r²SCAN relaxation, in the large cell: 64 s on 32 vCPUs (AMD EPYC).", "r²SCAN relaxation, in the large cell: 6 s on one H100.", "PBE0 relaxation, in the main cell, 4 runs: 7 to 12 s each on one H100.", "PBE0 band edges, in the primitive cell (14 atoms): 19 s on 32 vCPUs (AMD EPYC)."]}